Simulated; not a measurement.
{"formula": "Cu2Ga2TeS3", "space_group": "C2", "property": "point defect", "of": {"defect": "F on S's site", "site": ["S", "4c", 0.25, 0.2769, 0.746]}, "method": {"name": "HSE06 supercell at one k-point, with the atoms held where r²SCAN left them after a search in PBEsol, and corrected for its size", "program": "VASP 6.6.1, with our DFT code for the band gap and the permittivities, and pydefect 0.10.1 for the correction"}, "notes": ["Only the nearest neighbours are listed, so longer bonds may be left out.", "The remaining notes are on the crystal's structure and ground state.", "r²SCAN puts Cu's and Ag's filled d levels too high, so such a compound's gap is typically 0.6 to 1.1 eV too narrow, and can close."], "values": {"host_band_gap_eV": 1.77, "stable_charges": [1, -1], "transition_levels": [{"charges": "+1/-1", "above_valence_band_eV": 1.21, "below_conduction_band_eV": 0.56}]}, "structure": {"cell": {"a": 12.141, "b": 5.484, "c": 5.513, "beta": 116.31}, "sites": [["Cu", "4c", 0.1382, 0, 0.8629], ["Ga", "4c", 0.1301, 0.5417, 0.3961], ["Te", "2a", 0, 0.2593, 0], ["S", "2b", 0, 0.78, 0.5], ["S", "4c", 0.25, 0.2769, 0.746]], "relaxed_in": "r²SCAN", "starting_structure": "a calculated one from the Open Quantum Materials Database"}, "ground_state": {"method": "r²SCAN", "program": "our DFT code", "energy_above_hull_meV_per_atom": 42, "magnetic_order": "none"}, "notes_on_the_results": {"notes": ["Charges from +1 to −3 were calculated, in a supercell of 48 atoms whose images lie 10.3 Å apart. There, at one mean-value k-point, away from Γ, VASP relaxed 20 defect structures with PBEsol, and then, with r²SCAN, the best at each charge that the defect held. A relaxation stops, often at its first step in the second functional, once it is predicted to gain under 4 meV more in the first or 8 meV in the second, and that gain is counted. One that runs out of steps may have up to 50 meV left. The size correction (after Kumagai and Oba) uses a static permittivity of 10.7 to 11.6 by axis. Of two sites it is on the one that is lowest at a charge of +1, by 0.11 eV in PBEsol. Its other charges were started only there, and on another site its levels may differ.", "VASP then ran HSE06 on five of the defect's structures and on the perfect cell, with the atoms held. Those are the states that were stable in r²SCAN or might become so, and the hybrid hasn't tested any other charge. The valence-band top is the perfect cell's highest level, moved by r²SCAN's step from its k-point to the true top, and the gap of 1.8 eV is HSE06's by our DFT code. These values leave out spin–orbit coupling, which narrows the ground state's gap by 0.02 eV.", "As the Fermi level rises through the gap, the defect's charge goes from +1 to −1. (+1/−1) lies 1.21 eV above the valence-band top and 0.56 eV below the conduction-band bottom. It takes more than one electron at once (negative U), and there the charge 0 lies 0.24 eV higher.", "Counting from the valence-band top, the study from r²SCAN's energies, in the same gap, has (+1/−1) at 1.22 eV.", "At a charge of +1, it has 2 Ga at 1.98 to 2.01 Å, where S had 2 Cu at 2.32 Å and 2 Ga at 2.33 Å (of which 2 Cu are now 3.57 to 3.60 Å away), and lies 0.9 Å off the site, and 2 Cu atoms have moved 0.6 to 0.7 Å away from the defect's site. At a charge of −1, it has 1 Ga at 2.01 Å and 2 Cu at 2.23 to 2.35 Å, where S had 2 Cu at 2.32 Å and 2 Ga at 2.33 Å (of which 1 Ga is now 2.93 Å away), and lies 0.9 Å off the site."], "on_the_method": {"known_error": "Twenty donors' levels were 0.13 eV from measured ones on average, but the eight deeper than 0.1 eV were 0.3 off and the worst 1.2."}}, "run_times": {"this_property": ["Our DFT code, r²SCAN single point (8 atoms, 60 k-points): 8 s on 4 vCPUs (AMD EPYC).", "Our DFT code, HSE06 single point with band energies (8 atoms, 5×5×5 k-mesh, bands at 3 k-points): 2.5 min on 16 vCPUs (AMD EPYC).", "Our DFT code, r²SCAN single point with band energies (8 atoms, 128 k-points, bands at 4 k-points): 13 s on 4 vCPUs (AMD EPYC).", "Our DFT code, r²SCAN DFPT Γ-point phonons, permittivity and Born charges with their ground state (8 atoms, 128 k-points, 432-point k-mesh for the density and further k-points of its own for the field's response): 2.4 min on 16 vCPUs (AMD EPYC).", "pydefect, finite-size charge corrections, 28 runs: 2 to 3 s each on 4 vCPUs (AMD EPYC), summing to 61 s.", "Its runs, timed or not, include those on the perfect crystal, and the semilocal search for the defect's structures."]}}